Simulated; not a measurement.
{"formula": "BaTcO4I", "space_group": "C2/m", "property": "effective masses", "method": {"name": "r²SCAN+rVV10 without spin–orbit coupling or phonons, as the bare bands' conductivity masses, averaged over each edge's carriers at 300 K", "program": "The DFT code and BoltzTraP2 26.3.1"}, "notes": ["A carrier's mass is the harmonic mean over directions.", "The distance to the next band is the least at one k-point, among the states within 0.1 eV of the edge.", "Spin–orbit coupling on its heavy atoms can change the masses markedly.", "Values are capped at 50 mₑ. A heavier mass is only rough, and the interpolation's noise can make it far too light.", "Coordinates of k are in the reciprocal axes of the conventional cell."], "caution": "Some of these results are doubtful; see the notes after them.", "values": {"electron_mass_mₑ": 6.7, "electron_masses_by_direction_mₑ": {"at 2° from c": 3.0, "along b": 13, "at 2° from the normal to the bc plane": 28}, "electron_density_of_states_mass_mₑ": 9.8, "effective_density_of_conduction_states_at_300_K_per_cm3": 7.7e+20, "conduction_bottom_at": "zone-boundary point k = (0.5, 0.5, −0.5)", "distance_to_the_next_conduction_band_eV": 0.01, "hole_mass_mₑ": 1.8, "hole_masses_by_direction_mₑ": {"along c": 0.62, "normal to the bc plane": "over 50", "along b": "over 50"}, "hole_density_of_states_mass_mₑ": 7.6, "effective_density_of_valence_states_at_300_K_per_cm3": 5.3e+20, "valence_top_at": "zone-boundary point k = (1, 0, 0)", "distance_to_the_next_valence_band_eV": 0.61}, "structure": {"cell": {"a": 11.544, "b": 7.834, "c": 7.532, "beta": 99.54}, "sites": [["Ba", "4i", 0.2359, 0, 0.1669], ["Tc", "4i", 0.3788, 0, 0.7563], ["O", "4i", 0.3173, 0, 0.5336], ["O", "4i", 0.4722, 0, 0.227], ["O", "8j", 0.1618, 0.3241, 0.1313], ["I", "4i", 0.0559, 0, 0.7535]], "relaxed_in": "r²SCAN+rVV10", "starting_structure": "a calculated one from the Alexandria database"}, "ground_state": {"method": "r²SCAN+rVV10", "program": "dft", "energy_above_hull_meV_per_atom": 40, "magnetic_order": "none"}, "notes_on_the_results": {"notes": ["Holes, whose edge lies at the zone-boundary point k = (1, 0, 0): 0.62 mₑ along c, 61 normal to the bc plane and 880 along b, with a harmonic mean of 1.83. Their density-of-states mass, with all bands and valleys, is 7.60 mₑ. At the edge's own wavevector, the next band lies 0.69 eV lower. Among the states within 0.1 eV of the edge, that vertical distance falls to about 0.61 eV.", "The gap of these bands, 0.64 eV, is well under HSE06's with spin–orbit coupling, 1.09, so their edges may be other states than the real ones, or have other shapes.", "The remaining notes are on the crystal's structure and ground state.", "At its size, the gap in r²SCAN+rVV10 is typically 20 to 40% too narrow, by our tests, and can be under half the real one."], "on_the_method": {"known_error": "We have no test on bands as narrow as its electrons', whose masses depend strongly on the functional, and whose real carriers often hop as small polarons."}}, "run_times": {"this_property": ["r²SCAN+rVV10 single point with band energies, 5 runs (14 atoms, 72 k-points): from 19 s (bands at 55 k-points) to 40 s (bands at 320 k-points) on 16 vCPUs (Intel Xeon), summing to 2.5 min.", "BoltzTraP2, band interpolation and Boltzmann transport (14 atoms, 5 bands, 579 irreducible k-points): 5 s on 4 vCPUs (Intel Xeon).", "Together these used 41 vCPU-minutes."]}}